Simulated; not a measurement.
{"formula": "Tb2Mg", "space_group": "I4/mmm", "property": "magnetic moments under pressure", "method": {"name": "r²SCAN, from cells of slightly less and more volume with the shape and atoms relaxed, at 0 K", "program": "our DFT code", "known_error": "In our tests of r²SCAN on three strongly magnetic metals, the net moment's fall with pressure was within 12% of the measured one in two of them, but three times too small in YFe₂, and in 29 crystals whose d ln m/d ln V was 1 or more, another meta-GGA found no magnetic order in half, and typically differed by a factor of two in the rest; none of those tests used our PAW files with 4f in the core."}, "notes": ["The remaining notes are on the crystal's structure and ground state.", "Tb is calculated as trivalent, with its 4f electrons held in the core, so their moment and levels are left out. Its PAW file is pslibrary's, regenerated with an added f projector that was set by agreement with VASP."], "caution": "The crystal's structure or ground state is in some doubt; see the notes after the results.", "values": {"log_moment_slope_with_log_volume": null, "hydrostatic_bulk_modulus_GPa": 36.2}, "structure": {"cell": {"a": 3.675, "c": 13.023}, "sites": [["Tb", "4e", 0, 0, 0.3409], ["Mg", "2a", 0, 0, 0]], "relaxed_in": "r²SCAN", "starting_structure": "a calculated one from the Materials Project"}, "ground_state": {"method": "r²SCAN", "program": "our DFT code", "energy_above_hull_meV_per_atom": null, "magnetic_order_without_4f_moments": "ferromagnetic"}, "notes_on_the_results": {"notes": ["With 2% less and more volume (steps of 0.02 in ln V), and the shape and atoms relaxed, in the same magnetic order, the pressure changes by +0.74 and −0.71 GPa, which is a bulk modulus of 36.2 GPa. Each 1% of volume changes a by 0.16% and c by 0.68%.", "The remaining notes are on the crystal's structure and ground state.", "Learned potentials relaxed some other structures of this formula and put them higher, and DFT didn't calculate them, so one may still be lower.", "DFT often gives a metal weak moments, outside its 4f shells, that the real one lacks, so this one's may not be real.", "Its lanthanide's own metal may have a lower magnetic order or stacking than we have counted, which could raise the energy above the hull slightly."]}, "run_times": {"this_property": ["Our DFT code, r²SCAN relaxation in a fixed cell, 7 runs (3 atoms, 2,700 k-points, spin-polarised): from 16 s to 37 s (both of those: 1 step) on 16 vCPUs (AMD EPYC), summing to 3.2 min."]}}